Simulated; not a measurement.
{"formula": "Y4Ni3Pd", "space_group": "Pmm2", "property": "orbital make-up of the electronic states", "method": {"name": "r²SCAN, with Löwdin's projections of the states", "program": "our DFT code", "known_error": "In our tests on 61 crystals, our DFT code and VASP agreed within 0.05 eV on a centre and 1 point on a share nine times in ten, but another choice of orbitals often changes a share by 10 to 60% of itself, and typically moves a centre by 0.1 eV, or by 0.3 for an early metal's d and 0.7 for a metal's p."}, "notes": ["Our DFT code projects the states on free atoms' orbitals, made orthogonal by Löwdin's method, and our own script averages over energy, so counts and shares are approximate.", "A shell's centre is the mean energy of the middle 80% of its filled states, over all its element's atoms, and its marks are the means around their 10% and 90% points. Its count includes its share of the bonds, so a formally empty shell has one too.", "Energies are from the Fermi level, and states are counted down to −12 eV, or −17 for Y 4d. A shell may have gaps between its marks, so its centre is a mean and needn't be a level. Weight in a distant band can pull a mark far out, and the centre too.", "Densities of states are of both spins, and are converged to about 5%, except beside narrow peaks and in dips. Those at the Fermi level are averaged over about 0.1 eV, so beside a steep edge they take in its tail.", "The rest of the states lies in shells that aren't named, such as most elements' outer s, or in no orbital, as between the atoms. Most metals' empty p shells aren't projected on, so their neighbours' counts and shares take in part of that weight.", "The d shell of Y is wide enough to take in part of the neighbours' states, so its weight in the filled states and at the Fermi level can be too high."], "structure": {"cell": {"a": 3.769, "b": 4.274, "c": 10.249}, "sites": [["Y", "1a", 0, 0, 0], ["Y", "1b", 0, 0.5, 0.2872], ["Y", "1c", 0.5, 0, 0.5031], ["Y", "1d", 0.5, 0.5, 0.7732], ["Ni", "1a", 0, 0, 0.7096], ["Ni", "1b", 0, 0.5, 0.5719], ["Ni", "1c", 0.5, 0, 0.2213], ["Pd", "1d", 0.5, 0.5, 0.0642]], "relaxed_in": "r²SCAN", "starting_structure": "a calculated one from the Alexandria database"}, "values": {"filled_shells": {"Y 4d": {"electrons_per_atom": 2.1, "centre_eV": -2.01, "lower_mark_eV": -4.0, "upper_mark_eV": -0.3}, "Ni 3d": {"electrons_per_atom": 8.9, "centre_eV": -1.72, "lower_mark_eV": -2.6, "upper_mark_eV": -1.0}, "Pd 4d": {"electrons_per_atom": 9.3, "centre_eV": -3.71, "lower_mark_eV": -4.3, "upper_mark_eV": -2.4}}, "states_at_the_fermi_level_per_eV_per_atom": 0.69, "mean_states_per_eV_per_atom_in_ranges_from_the_fermi_level": {"−1.5 to 0 eV": 1.29, "−0.3 to 0 eV": 0.74, "0 to 0.3 eV": 0.69, "0 to 1.5 eV": 0.9}, "shares_at_the_fermi_level_percent": {"Y 4d": 57, "Ni 3d": 18, "Pd 4d": 2, "the rest": 23}, "states_at_the_fermi_level_per_eV_per_atom_of_its_element": {"Y 4d": 0.79, "Ni 3d": 0.33, "Pd 4d": 0.11}}, "ground_state": {"method": "r²SCAN", "program": "our DFT code", "energy_above_hull_meV_per_atom": 15, "magnetic_order": "none"}, "notes_on_the_results": {"notes": ["Within 1.5 eV of the Fermi level the density of states, per eV and atom and averaged over about 0.1 eV, is highest (3.02) at −1.45 eV. It stays above half of that from −2.58 to −1.02 eV, which reaches beyond those 1.5 eV. Within 1.5 eV of the Fermi level it is lowest (0.28) at −0.80 eV."]}, "run_times": {"this_property": ["Our DFT code, r²SCAN single point with density of states (8 atoms, 320 k-points, 1,785-point k-mesh for the density of states): 44 s on 16 vCPUs (AMD EPYC)."]}}